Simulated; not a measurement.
{"material": "amorphous Al₅₂Hf₃₈Si₁₀ oxynitride with 50% N", "nominal_atomic_percent": {"Al": 21.74, "Hf": 15.89, "N": 29.1, "O": 29.1, "Si": 4.18}, "how_its_cells_were_made": "The learned potential PET-MAD-S 1.6 cooled 6 melts of about 100 atoms (starting temperature 4300 to 4400 K) at 94 to 98 K/ps, with its pressure corrected to DFT's, to 45% of their starting temperature, and then to 300 K in a few ps. VASP, in r²SCAN+rVV10 without spin, then relaxed each glass's atoms and volume at 0 K. Springs kept the hot anions from pairing. So fast a quench leaves more disorder than a real glass has, and the composition may really crystallise or unmix.", "cell": "Number 3 of 6. One cell's values scatter about the glass's.", "atoms_in_the_cell": {"Al": 22, "Hf": 17, "N": 30, "O": 30, "Si": 4}, "structure": {"method": "A learned potential's quench, last relaxed in r²SCAN+rVV10 by our DFT code.", "cubic_cell_side_angstrom": 10.659, "positions_angstrom": {"Al": [[3.52, 3.4, 3.89], [5.85, 5.52, 3.26], [3.53, 2.26, 1.48], [1.08, 10.29, 3.82], [5.36, 1.87, 10.02], [6.55, 2.76, 1.79], [1.57, 4.75, 2.81], [9.15, 7.58, 7.73], [0.82, 4.96, 7.55], [3.86, 8.25, 8.16], [9.05, 5.79, 2.78], [8.67, 2.2, 10.64], [1.42, 10.41, 8.26], [4.24, 5.29, 1.24], [8.37, 5.9, 5.48], [4.2, 10.12, 0.26], [9.77, 10.22, 9.52], [5.86, 8.12, 1.99], [6.79, 6.3, 7.58], [8.17, 8.96, 2.87], [3.9, 2.25, 7.48], [0.47, 7.72, 2.41]], "Hf": [[6.91, 9.05, 5.52], [5.23, 0.54, 3.08], [1.79, 2.18, 9.91], [0.43, 2.49, 5.24], [3.44, 10.27, 5.8], [9.57, 10.61, 6.22], [10.5, 4.66, 10.5], [7.13, 4.84, 10.29], [6.61, 3.65, 5.11], [0.68, 7.26, 5.63], [1.87, 7.53, 10.27], [3.16, 7.99, 3.16], [3.8, 5.72, 6.19], [3.42, 4.81, 9.25], [8.33, 1.25, 3.58], [8.8, 3.17, 7.43], [8.73, 7.42, 0.08]], "N": [[9.33, 7.62, 2.29], [8.48, 9.91, 4.55], [7.15, 8.55, 0.78], [5.83, 10.56, 9.99], [0.13, 2.53, 0.52], [6.49, 2.12, 3.77], [7.53, 4.65, 6.73], [7.29, 10.59, 2.25], [10.48, 4.62, 2.19], [2.71, 0.65, 0.68], [4.74, 6.72, 2.41], [7.75, 6.41, 9.12], [5.22, 1.56, 1.28], [3.67, 2.9, 10.15], [5.51, 1.64, 8.11], [0.77, 0.47, 5.42], [7.56, 5.17, 3.95], [1.37, 4.24, 9.2], [1.89, 8.57, 1.51], [3.84, 4.1, 7.38], [8.8, 1.9, 5.69], [0.88, 9.88, 10.0], [4.81, 4.6, 4.64], [10.59, 3.59, 6.83], [3.15, 4.03, 2.14], [7.77, 7.37, 6.42], [8.41, 2.6, 1.82], [8.5, 0.41, 10.4], [0.06, 6.71, 10.6], [8.91, 3.7, 9.47]], "O": [[1.79, 5.65, 6.22], [9.12, 8.66, 9.11], [10.36, 0.43, 8.08], [1.81, 3.72, 4.35], [10.31, 2.16, 3.41], [4.91, 9.59, 7.45], [9.92, 6.18, 4.68], [10.39, 6.35, 7.45], [8.26, 5.58, 1.05], [0.71, 8.57, 4.03], [3.64, 8.81, 9.84], [4.61, 9.41, 1.92], [1.67, 6.48, 3.11], [6.79, 2.82, 10.49], [6.73, 8.11, 3.59], [10.23, 8.67, 6.63], [2.4, 9.26, 7.33], [3.18, 7.6, 5.18], [7.35, 10.26, 7.26], [3.63, 1.53, 5.9], [2.37, 1.27, 8.19], [5.15, 5.33, 10.24], [2.84, 6.0, 0.35], [5.89, 4.42, 1.83], [5.24, 10.02, 4.86], [2.85, 9.97, 3.88], [5.09, 6.87, 7.34], [2.78, 6.8, 8.45], [0.45, 10.61, 2.2], [3.6, 1.76, 3.3]], "Si": [[10.06, 2.96, 2.0], [7.2, 10.26, 0.49], [1.44, 10.18, 0.96], [6.0, 0.02, 8.19]]}}, "density": {"method": "The volume that VASP's r²SCAN+rVV10 gave after the learned potential's quench.", "known_error": "It was 4% from the measured density (root mean square) in 45 oxide glasses and dense films.", "g_per_cm3": 6.36}, "thermal_conductivity": {"method": "Calculated by the harmonic theory of Allen and Feldman, in r²SCAN+rVV10 without spin, by our plane-wave PAW DFT code. That relaxed the cell's atoms again at its volume, to 0.003 eV/Å, and found its force constants by perturbation theory, at 500 eV and Γ. They were interpolated to 4×4×4 wavevectors, with the long-ranged forces of the Born charges. A mode's diffusivity sums its couplings to the others by the heat flux, and we gave that sum's delta function a Gaussian's standard deviation of 1.4 meV, which is four spacings of the lower half of the modes. The modes have Bose–Einstein statistics, and the structure is frozen at every temperature. Anharmonicity, the long free paths of sound waves, any electrons' heat and a film's interfaces are left out.", "known_error": "It usually reads low, and it failed its check on films. For about 55 bulk oxide glasses at room temperature, it gave a median 0.8 of the measured value, and 0.65 to 1.1 for eight in ten. About a quarter of those were measured as diffusivities, which we multiplied by our own heat capacities. For 19 oxide and nitride films the median was 0.8 too, but that range was 0.5 to 1.6, and it predicted the changes between one laboratory's films no better than assuming none. In–Zn and In–Ga–Zn oxides read 0.45 to 0.75, and no oxide of Hf or Zr could be checked. Other temperatures are nearly unchecked, and the cold values can be much lower still, as Si₃N₄'s was at 100 K.", "cautions": ["Some of these results are doubtful; see the notes after them."], "at_300_k_w_per_m_k": 0.865, "along_x_y_and_z_at_300_k_w_per_m_k": [0.859, 0.869, 0.867], "by_temperature_w_per_m_k": {"100 K": 0.359, "150 K": 0.533, "200 K": 0.674, "250 K": 0.783, "300 K": 0.865, "400 K": 0.973, "500 K": 1.04, "600 K": 1.07}, "notes_on_the_results": {"cautions": ["In this cell, some interpolated modes away from Γ are imaginary, and are left out."]}}, "dielectric_response": {"method": "Perturbation theory in r²SCAN+rVV10 by our DFT code, on a shifted 2×2×2 mesh, with the ions' part from the harmonic modes at Γ. One soft mode can dominate that part in a cell.", "known_error": "These weren't themselves checked against measurements. In 356 oxide cells both constants were a median 2% above those of a method in VASP, whose static constant erred by about 25% against measured oxides. That one was 1.6 to 1.8 times too high for five of nine films with much La or Zr, and only 0.4 to 0.6 of the four highest measured constants, those of Nb₂O₅, SrTa₂O₆, LaLuO₃ and a bismuth borate.", "electronic_dielectric_constant": 4.6, "static_dielectric_constant": 17.3, "mean_born_charges_e": {"Al": 2.86, "Hf": 4.59, "N": -2.77, "O": -2.36, "Si": 3.27}}, "run_times": ["r²SCAN+rVV10 relaxation, perturbation theory with a field and Allen–Feldman sums in our DFT code (103 atoms): 661 s on 16 vCPUs (AMD EPYC)."]}